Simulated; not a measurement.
{"capacitor": "A film of polar (Pca2₁) ZrO₂ (111), 10 cation planes thick, at the polar bulk's lattice, between Ru(0001) electrodes", "model": "It's a periodic stack at 0 K, which starts as one domain with abrupt, coherent interfaces, though the search may move their outermost anions. One slab of the electrode joins the film's top to the next image's bottom, which shorts the capacitor. The cell's area is 45.7 Å², each plane has 4 of the film's cations, and the electrodes are strained onto it. Unless a change is named, the film starts stoichiometric, with each face ending in a whole plane of O, one for each outermost cation. Its polar axis is at about 55° to its normal. Polarisation is counted from the cubic fluorite's, with every O kept between its two planes of cations.", "method": "Plane-wave PAW DFT in VASP 6.6.1 at 520 eV, with 4 irreducible k-points, Gaussian smearing of 0.15 eV and no spin. For each face the learned potential PET-MAD proposed structures, from a basin-hopping search of the registry and the outermost atoms' places, at one orientation of the electrode. Where it found several low ones, they were ranked by three DFT steps each, in a film of 4 cation planes whose middle was held as in the bulk. The whole stack's atoms and its third cell vector were then relaxed in r²SCAN+rVV10, with PET-MAD proposing the steps. Every other method is a single point on that structure. A barrier is the distance from the Fermi level to the film's band edge, extrapolated to its outermost cations along the straight line of the electrostatic potential at its middle's atoms, whose slope is the field. In a polar (001) fluorite that line is fitted with a tail from each face, which falls to 31% a plane, so its field is the one that the middle would have without the faces' distortions. r²SCAN+rVV10's edges are those of a crystal that repeats the film's middle, on a Γ-centred mesh and without spin–orbit coupling. Each other method's edges are those, moved by its difference from r²SCAN+rVV10 in the bulk. r²SCAN+rVV10, PBEsol, LDA and RPBE, whose gaps are too small, are each self-consistent in the whole stack, as is TASK, whose gap is wider. The values with HSE06's edges keep r²SCAN+rVV10's potential and Fermi level in the stack. The polarisation is the Berry phase of the crystal that repeats the middle, and the displacement field adds the electrons' response to the film's field, by PBEsol's optical permittivity. A layer's offset is null where it lacks a fifth or more of the bulk's anions. A contact is a pair within 1.2 times the sum of its covalent radii, and isn't a bond where anions lie between two metals.", "known_errors": "These ideal interfaces miss our marks against measured ones, which are rough, oxidised and full of defects. Our 52 barriers with HSE06's edges are a mean of 0.6 eV (28%) off, counting three that we couldn't calculate as wholly wrong, and their changes between electrodes 0.47 eV (94%), with 71% of signs right. In GaN the Fermi level always came out too near the valence band, by up to 1.2 eV. In our own tests, HSE06 in the whole stack differed from its edges alone by a mean of 0.15 eV, and by up to 0.7 (25%). An electrode twice as thick moved two stacks' barriers by up to 0.07 eV (3%), and Quantum ESPRESSO matched VASP's PBEsol barriers to a mean of 0.01 eV (under 1%). The barriers' changes on switching also miss our mark. Eight are a mean of 0.7 eV (130%) from measured ones, which is worse than guessing no change. SrRuO₃'s screening length on BaTiO₃ is 2.1 and 3.4 times two measured ones. An electrode twice as thick moved two stacks' changes by 0.05 eV (14 and 10%). Faces of nearly the same energy can have very different barriers, and the search can miss a lower one. Between HfO₂, Hf₀.₅Zr₀.₅O₂ and ZrO₂ on one electrode, beyond the usual shift between those films, 30% of the barriers differed by over 0.25 eV (14% of their mean), and the worst by 2.5 eV, which can reverse the change on switching. So such a difference may come from the face that was found, and not from the film or electrode.", "numerical_checks": "The relaxation took 6 DFT points, and left a largest force of 0.017 eV/Å. A single point with spin ended with no moment over 0.05 µB. A finer k-mesh moves PBEsol's barriers by up to 0.003 eV (0.1% of its gap), and the voltage across the film from 0.221 to 0.218 V (by 2%).", "the_film's_bulk": {"lattice": "stress-free", "atoms_in_its_cell": 12, "that_cell's_r²SCAN+rVV10_edges_A": [5.269, 5.059, 5.081], "angles_deg": [90.0, 90.0, 90.0], "gaps_eV": {"r²SCAN+rVV10": 4.39, "PBEsol": 3.83, "LDA": 3.79, "RPBE": 3.93, "TASK": 5.1, "HSE06": 5.53}, "the_polar_phase's_r²SCAN+rVV10_polarisation_across_the_film_uC_per_cm2": 31.7, "its_PBEsol_optical_permittivity": 5.53}, "the_electrodes": {"crystal": "hcp Ru", "face": "Ru(0001)", "r²SCAN+rVV10_bulk_a_b_c_A": [2.699, 2.699, 4.255], "principal_strains_to_fit_the_film_percent": [3.1, 0.4], "atomic_planes": 6, "atoms_in_its_first_plane": {"Ru": 7}}, "on_switching": {"about": "The downward state is the upward one inverted. Each polarity has its own lowest interfaces, so these include any change in their bonding or registry, which a real electrode may not follow. The effective screening length is ε₀ times the barrier's change over the displacement field's, and is negative where that bonding outweighs the imperfect screening.", "either_electrode": {"electron_barrier_with_the_polarisation_pointing_away_less_towards_it_eV": {"r²SCAN+rVV10": -0.25, "PBEsol": -0.22, "LDA": -0.22, "RPBE": -0.22, "TASK": -0.27, "the_methods_agree_in_sign": "yes", "PBEsol_on_a_finer_k-mesh": -0.22}, "r²SCAN+rVV10_effective_screening_length_A": -0.032}}, "polarised_upwards": {"outcome": "It stays polar, with 107% of the bulk's polarisation across its middle.", "between_the_outermost_cation_planes_A": 26.66, "barriers_at_the_bottom_and_top_eV": {"HSE06's edges on r²SCAN+rVV10's line-up": {"for_electrons": [2.04, 2.29], "for_holes": [3.48, 3.23]}, "r²SCAN+rVV10": {"for_electrons": [1.63, 1.89], "for_holes": [2.75, 2.5]}, "PBEsol": {"for_electrons": [1.38, 1.6], "for_holes": [2.44, 2.22]}, "LDA": {"for_electrons": [1.34, 1.56], "for_holes": [2.44, 2.22]}, "RPBE": {"for_electrons": [1.44, 1.66], "for_holes": [2.48, 2.26]}, "TASK": {"for_electrons": [1.96, 2.23], "for_holes": [3.13, 2.86]}, "PBEsol_on_a_finer_k-mesh": {"for_electrons": [1.38, 1.6], "for_holes": [2.44, 2.22]}}, "upward_field_in_the_film_MV_per_cm": {"r²SCAN+rVV10": 0.9, "PBEsol": 0.8, "LDA": 0.8, "RPBE": 0.8, "TASK": 1.0}, "r²SCAN+rVV10_in_the_middle": {"upward_polarisation_of_its_structure_at_no_field_uC_per_cm2": 33.9, "upward_displacement_field_uC_per_cm2": 34.4, "strain_across_the_film_percent": 0.0}, "r²SCAN+rVV10_cation_planes_from_the_bottom": {"height_A": [0.0, 2.98, 5.94, 8.9, 11.87, 14.83, 17.8, 20.76, 23.72, 26.66], "cations'_offset_above_their_layer's_anions_A": [0.16, 0.19, 0.18, 0.18, 0.18, 0.18, 0.18, 0.18, 0.18, 0.23], "that_offset_in_the_bulk_A": [0.17, 0.17, 0.17, 0.17, 0.17, 0.17, 0.17, 0.17, 0.17, 0.17], "states_at_the_Fermi_level_per_eV_and_cation": [0.089, 0.0048, 0.00025, 1.6e-05, 9.7e-07, 8.7e-07, 1.5e-05, 0.00031, 0.0054, 0.11], "nearest_phase_of_each_layer": ["polar upwards", "polar upwards", "polar upwards", "polar upwards", "polar upwards", "polar upwards", "polar upwards", "polar upwards", "polar upwards", "polar upwards, but distorted"], "cations'_mean_Bader_charge_e": [2.58, 2.68, 2.68, 2.68, 2.68, 2.68, 2.68, 2.68, 2.68, 2.52]}, "r²SCAN+rVV10_interfaces": {"bottom": {"outermost_cations_to_the_electrode's_first_plane_A": 2.89, "that_plane's_buckling_A": 0.15, "outermost_non-metals'_heights_beyond_those_cations_A": {"O": [0.73, 0.82, 0.84, 0.98]}, "contacts_from_the_film_to_the_electrode": [{"pair": "O–Ru", "per_nm2": 10.9, "shortest_and_mean_A": [1.98, 2.18]}, {"pair": "Zr–Ru", "per_nm2": 32.8, "shortest_and_mean_A": [2.95, 3.44]}], "Bader_charge_of_the_electrode's_nearer_half_e_per_nm2": 1.35, "outermost_non-metals'_mean_Bader_charges_e": {"O": -1.25}, "search": "Of 192 structures relaxed on PET-MAD, no other was distinct and low enough to try in DFT."}, "top": {"outermost_cations_to_the_electrode's_first_plane_A": 2.8, "that_plane's_buckling_A": 0.15, "outermost_non-metals'_heights_beyond_those_cations_A": {"O": [-0.3, 0.67, 0.74, 0.8]}, "contacts_from_the_film_to_the_electrode": [{"pair": "O–Ru", "per_nm2": 6.6, "shortest_and_mean_A": [2.03, 2.08]}, {"pair": "Zr–Ru", "per_nm2": 30.6, "shortest_and_mean_A": [2.97, 3.36]}], "Bader_charge_of_the_electrode's_nearer_half_e_per_nm2": -0.71, "outermost_non-metals'_mean_Bader_charges_e": {"O": -1.28}, "search": "PET-MAD relaxed 192 structures, and DFT tried 4. In J/m² over the chosen one they had 0.01, 0.00, 0.11, 0.26 in r²SCAN+rVV10, roughly, and -0.00, 0.00, 0.07, 0.27 on PET-MAD."}}, "r²SCAN+rVV10_structure": {"formula": "O80Zr40Ru42", "cell_A": [[-3.504, 6.256, 0.0], [-7.305, 0.0, 0.0], [2.009, -2.585, 42.738]], "only_these_atoms_are_printed": "those from 0.7 Å inside the outermost cations' planes to 3.7 Å outside", "atoms_x_y_z_A": "Ru -5.80 2.95 -2.95; Ru -7.85 4.71 -2.94; Ru -6.31 0.36 -2.91; Ru -3.78 1.14 -2.91; Ru -1.14 1.99 -2.88; Ru -3.25 3.83 -2.83; Ru -5.32 5.59 -2.79; O -7.82 4.48 -0.98; O -1.03 1.61 -0.84; O -5.60 1.05 -0.82; O -3.27 4.19 -0.73; O -5.45 5.35 -0.43; Zr -3.49 6.21 -0.10; Zr -5.16 3.18 -0.07; Zr -7.32 6.23 -0.01; Zr -8.94 3.23 0.18; O -3.50 1.99 0.52; O -4.70 1.53 26.11; O -4.53 5.80 26.36; Zr -6.42 0.29 26.55; Zr -2.90 0.30 26.65; Zr -4.23 3.57 26.71; Zr -8.07 3.62 26.75; O -2.44 2.38 27.33; O -6.13 3.94 27.40; O -8.20 5.66 27.46; Ru -1.79 2.67 29.38; Ru -6.27 3.65 29.43; Ru -6.97 0.95 29.45; Ru -8.40 5.50 29.47; Ru -3.73 4.59 29.48; Ru -4.31 1.86 29.50; Ru -2.20 0.08 29.53"}}, "run_times": ["r²SCAN+rVV10 relaxation of the film's bulk crystal in VASP (12 atoms): 715 s on 32 vCPUs (AMD EPYC).", "r²SCAN+rVV10, PBEsol, LDA, RPBE, TASK band edges of the film's bulk crystal in VASP (12 atoms): 106 s on 32 vCPUs (AMD EPYC).", "HSE06 band edges of the film's bulk crystal in VASP (12 atoms): 2,530 s on 32 vCPUs (AMD EPYC).", "r²SCAN+rVV10 Berry phases and PBEsol optical permittivity of the film's bulk crystal in VASP (12 atoms): 964 s on 32 vCPUs (AMD EPYC).", "r²SCAN+rVV10 relaxation of an electrode's bulk crystal in VASP (2 atoms): 217 s on 16 vCPUs (AMD EPYC).", "search for an interface's structure with the learned potential PET-MAD, 2 runs (78 atoms): 400 to 442 s each on 32 vCPUs (AMD EPYC).", "first relaxation of a capacitor with the learned potential PET-MAD, 5 runs (90 to 162 atoms): 13 to 17 s each on 8 vCPUs (AMD EPYC, Intel Xeon).", "r²SCAN+rVV10 relaxation of a capacitor in VASP, with steps from PET-MAD, 5 runs (90 to 162 atoms): 1,724 to 6,209 s each on 32 vCPUs (AMD EPYC).", "r²SCAN+rVV10 single point of a capacitor in VASP, with Bader charges by critic2 (162 atoms): 1,724 s on 32 vCPUs (AMD EPYC).", "PBEsol, LDA, RPBE single points of a capacitor in VASP (162 atoms): 2,683 s on 32 vCPUs (Intel Xeon).", "PBEsol single point of a capacitor in VASP (162 atoms): 2,410 s on 32 vCPUs (AMD EPYC).", "r²SCAN+rVV10 single point of a capacitor with spin in VASP (162 atoms): 8,742 s on 32 vCPUs (AMD EPYC).", "TASK single point of a capacitor in VASP (162 atoms): 1,829 s on 32 vCPUs (Intel Xeon).", "r²SCAN+rVV10 band edges and Berry phase of a crystal that repeats the film's middle in VASP (12 atoms): 142 s on 32 vCPUs (AMD EPYC)."]}